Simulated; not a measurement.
{"formula": "NaBr", "space_group": "Fm-3m", "property": "the optical frequencies, with the atoms that move in each", "method": {"name": "lattice dynamics at Γ, starting from the crystal as relaxed in r²SCAN0", "program": "our DFT code", "run_in": "r²SCAN0", "as_run": ["Our DFT code calculated the vibrations at Γ by perturbation theory in r²SCAN0, for the relaxed crystal."], "in_general": "The harmonic frequencies at the zone centre of the primitive cell are calculated in the ground state's own method and magnetic order, for a metal or an insulator. They leave out the longitudinal shift, anharmonicity and the rest of the zone, so they can't show that a crystal is stable. Against 15 or more crystals' measurements, r²SCAN's and HSE06's highest frequency was typically 2 or 3% off, more if soft. Our DFT code gives the force constants, or VASP the forces on displaced atoms, from which our own scripts take them. The scripts impose the crystal's symmetry and the acoustic sum rule, and find the modes."}, "notes": ["Our DFT code calculated the vibrations at Γ by perturbation theory in r²SCAN0, for the relaxed crystal."], "values": {"lowest_optical_vibration_at_Γ_in_cm⁻¹": 138, "highest_vibration_at_Γ_without_the_longitudinal_shift_in_cm⁻¹": 138}, "structure": {"cell": {"a": 5.94}, "sites": [["Na", "4a", 0, 0, 0], ["Br", "4b", 0.5, 0.5, 0.5]], "relaxed_in": "r²SCAN0", "starting_structure": "a measured one from the Crystallography Open Database"}, "notes_on_the_results": {"notes": ["Optical vibrations at Γ in cm⁻¹: 138 (×3). Its kinetic energy is 78% Na and 22% Br. In a polar crystal these are the transverse frequencies.", "Each element's frequency in cm⁻¹, if one of its atoms moved in every primitive cell, all in step, with the other atoms held, as a root mean square over sites and directions: Na 122 and Br 65. The root mean square of all the frequencies at Γ, with the three acoustic ones as zero, is 98 cm⁻¹."]}, "run_times": {"this_calculation": ["Our DFT code, r²SCAN0 DFPT Γ-point phonons with their ground state (2 atoms, 6×6×6 k-mesh): 37 s on 16 vCPUs (Intel Xeon)."]}}